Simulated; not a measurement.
{"formula": "LaCeGeSi", "space_group": "Amm2", "property": "orbital make-up of the electronic states", "method": {"name": "r²SCAN, with Löwdin's projections of the states", "program": "our DFT code", "known_error": "In our tests on 61 crystals, our DFT code and VASP agreed within 0.05 eV on a centre and 1 point on a share nine times in ten, but another choice of orbitals often changes a share by 10 to 60% of itself, and typically moves a centre by 0.1 eV, or by 0.3 for an early metal's d and 0.7 for a metal's p."}, "notes": ["Our DFT code projects the states on free atoms' orbitals, made orthogonal by Löwdin's method, and our own script averages over energy, so counts and shares are approximate.", "A shell's centre is the mean energy of the middle 80% of its filled states, over all its element's atoms, and its marks are the means around their 10% and 90% points. Its count includes its share of the bonds, so a formally empty shell has one too.", "Energies are from the Fermi level, and states are counted down to −12 eV, or −17 for La 5d, Ce 5d, Ge 4s, Ge 4p and Si 3p. A shell may have gaps between its marks, so its centre is a mean and needn't be a level. Weight in a distant band can pull a mark far out, and the centre too.", "Densities of states are of both spins, and are converged to about 5%, except beside narrow peaks and in dips. Those at the Fermi level are averaged over about 0.1 eV, so beside a steep edge they take in its tail.", "The rest of the states lies in shells that aren't named, such as most elements' outer s, or in no orbital, as between the atoms. Most metals' empty p shells aren't projected on, so their neighbours' counts and shares take in part of that weight.", "The d shells of La and Ce are wide enough to take in part of the neighbours' states, so their weight in the filled states and at the Fermi level can be too high.", "The f shell of La is empty in the free atom, so its count is mixed in from other states, and its weight in the filled states and at the Fermi level depends much on the projection.", "These states are calculated without spin–orbit coupling, which would split Ce 4f.", "The remaining notes are on the crystal's structure and ground state.", "r²SCAN leaves the 4f electron of trivalent Ce at the Fermi level, which can make an insulator a metal. A partly filled 4f shell has several states in r²SCAN, and a calculation can end in one that is up to 0.1 eV per atom above the lowest.", "r²SCAN can give a metal moments that are too large, or that the real one lacks, and can choose the wrong order."], "caution": "The crystal's structure or ground state is in some doubt; see the notes after the results.", "structure": {"cell": {"a": 6.687, "b": 4.549, "c": 13.481}, "sites": [["La", "2a", 0, 0, 0], ["La", "2b", 0.5, 0, 0.1019], ["Ce", "2a", 0, 0, 0.2737], ["Ce", "2b", 0.5, 0, 0.8224], ["Ge", "4c", 0.3066, 0, 0.4506], ["Si", "4c", 0.1838, 0, 0.6494]], "relaxed_in": "r²SCAN", "starting_structure": "a calculated one from the Open Quantum Materials Database"}, "values": {"filled_shells": {"La 5d": {"electrons_per_atom": 2.2, "centre_eV": -2.22, "lower_mark_eV": -7.2, "upper_mark_eV": -0.4}, "La 4f": {"electrons_per_atom": 0.2, "centre_eV": -1.62, "lower_mark_eV": -4.9, "upper_mark_eV": -0.2}, "Ce 5d": {"electrons_per_atom": 2.3, "centre_eV": -1.84, "lower_mark_eV": -6.2, "upper_mark_eV": -0.3}, "Ce 4f": {"electrons_per_atom": 1.1, "centre_eV": -0.41, "lower_mark_eV": -1.3, "upper_mark_eV": -0.2}, "Ge 4s": {"electrons_per_atom": 1.3, "centre_eV": -8.4, "lower_mark_eV": -9.9, "upper_mark_eV": -5.3}, "Ge 4p": {"electrons_per_atom": 2.7, "centre_eV": -2.38, "lower_mark_eV": -5.2, "upper_mark_eV": -1.0}, "Si 3p": {"electrons_per_atom": 2.8, "centre_eV": -2.43, "lower_mark_eV": -5.4, "upper_mark_eV": -1.0}}, "states_at_the_fermi_level_per_eV_per_atom": 0.63, "mean_states_per_eV_per_atom_in_ranges_from_the_fermi_level": {"−1.5 to 0 eV": 0.68, "−0.3 to 0 eV": 0.77, "0 to 0.3 eV": 0.7, "0 to 1.5 eV": 1.97}, "shares_at_the_fermi_level_percent": {"Ce 5d": 28, "La 5d": 27, "Ce 4f": 21, "Ge 4p": 7, "Si 3p": 7, "La 4f": 3, "the rest": 6}, "states_at_the_fermi_level_per_eV_per_atom_of_its_element": {"La 5d": 0.68, "La 4f": 0.066, "Ce 5d": 0.71, "Ce 4f": 0.54, "Ge 4s": 0.011, "Ge 4p": 0.18, "Si 3p": 0.18}}, "ground_state": {"method": "r²SCAN", "program": "our DFT code", "energy_above_hull_meV_per_atom": 21, "magnetic_order": "ferromagnetic", "kind_of_order_is_decided_in_this_method": false}, "notes_on_the_results": {"notes": ["Within 1.5 eV of the Fermi level the density of states, per eV and atom and averaged over about 0.1 eV, is highest (4.44) at the upper end of that range. Within 1.5 eV of the Fermi level it is lowest (0.39) at −0.90 eV.", "The remaining notes are on the crystal's structure and ground state.", "The magnetic order is undecided, since the lowest states are too close to rank with confidence."]}, "run_times": {"this_property": ["Our DFT code, r²SCAN single point with density of states (16 atoms, 8×8×8 k-mesh, 15×15×15 k-mesh for the density of states, spin-polarised): 63 min on 16 vCPUs (Intel Xeon)."]}}